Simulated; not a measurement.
{"subject": "A step of wet etching: the W–O bond of WO₂(OH)–OWO₂OH, attacked in water by two HF, with 3 further water molecules", "context": "The cluster is a free molecule that stands for one site of WO₃, as on the metal in an oxidising bath, with no lattice to hold it. A metal starts with at most four neighbours here, fewer than it has in many solids, and so may react far more easily than its film. Its levels include its uptake of water, which is taken to be fast, so they aren't like for like with a nonmetal's. It can take up only the case's own few waters, which it shares with any second metal, so it may still have too few. The etchant is met in concentrated HF. Clusters and etchants are crossed systematically, so this needn't be a workable etch, and one step's rate isn't a film's etch rate.", "cluster_smiles": "[O]=[W](=[O])([OH])[O:2][W:1](=[O])(=[O])[OH]", "etchant_smiles": "[FH:3].F", "numbered_atoms": "1 is the centre, 2 leaves it, and 3 or an atom like it attacks. Protons on N, O, S and halogens are free to move, so the names are of the starting forms.", "total_charge": 0, "method": {"search": "A learned potential (OrbMol-v2), with a correction for the solvent that we fitted to DFT, searched at random for the complexes, intermediates and saddles, with protons passing directly or by way of the other molecules. It kept only paths on which the named etchant breaks the named bond, though a water may bind the centre too, and which leave the cluster's other bonds whole. So an attack by another of the molecules, on another bond or on a capping group may be faster. It also left out structures with a further bridge to a metal, which can be much lower. Most of that search ran on a quicker network that we taught to copy the potential, which then refined the lowest. A second search tried more of the waters on each metal, and other ways of sharing them and their protons, at the minima and saddles of the likelier paths, and a third did so again at those that then seemed to decide the barrier. DFT converged those that seemed clearly lower, and ωB97M-V chose among them. B3LYP-D4 binds each of a metal's ligands about 10 kJ/mol more weakly than ωB97M-V. That, and its liking for H₃O⁺, were then allowed for in choosing those forms, the paths and the side wells. All structures are closed shells, so no path by way of radicals, or of the solid's own electrons and holes, was searched.", "structures_and_vibrations": "B3LYP-D4 in PySCF, in a C-PCM continuum of water with SMD's radii (but at least 2 Å for metals), then converged the lowest candidates, followed each saddle downhill to both its ends by relaxations in short steps, and gave the vibrations, by differences of its forces. Its basis is def2-SVP on H to F, and def2-TZVP on heavier atoms without the main groups' f functions, with diffuse functions on N, chalcogens and halogens. Every structure, vibration and energy here is from DFT or beyond. ", "energies": "Final energies are single points by PySCF, in the def2-TZVPD basis with density fitting, in SMD's continuum of water at 25 °C, with SMD18's radii for Br and I and at least 2 Å for each metal. Elements past Kr have def2's scalar-relativistic core potentials, and there is no other relativity, no spin–orbit coupling and no counterpoise correction. The second continuum is C-PCM, with 1.2 times the van der Waals radii (1.32 Å for H, and at least 2.4 Å for metals) and no surface tensions. The values in a vacuum are on the same structures. There most ions with two or more negative charges don't bind their last electrons, which only the basis holds in. CCSD(T) is a composite estimate of its basis limit in a vacuum, with ωB97M-V's solvation energy added: Hartree–Fock in quadruple zeta, MP2's correlation extrapolated from triple and quadruple zeta (both by PySCF), and Psi4's DLPNO-CCSD(T) less its local MP2 in triple zeta, with its normal cut-offs, but for a tight one on pairs and looser ones on triples. The bases are jun-cc-pV(n+d)Z for H, B to F and Al to Cl, cc-pwCVnZ for the d block, and aug-cc-pwCVnZ less its highest diffuse shell for the heavier p block, with core potentials from Cu on. The d block's outer cores and the heavier p block's d shells are correlated, and other cores are frozen. On 14 small reactions of ours, the local approximation was 0.014 eV (0.6% of their mean size) from canonical CCSD(T) on average, and at most 0.04 eV (3%), and bound every complex a little too weakly.", "charges_and_bond_orders": "Charges, Wiberg's bond orders (both in intrinsic atomic orbitals) and frontier levels are ωB97M-V's in SMD. Atoms are numbered by their lines in that point's own structure, and angles are in degrees.", "free_energies": "A free energy adds to each method's energy the zero-point and thermal terms of a rigid rotor and harmonic oscillator, with Grimme's free-rotor entropy for soft modes, at 1 mol/L. Each state is the lowest arrangement that was found for it, with no symmetry number or entropy of conformers, so values are for one bond. Changes of conformer and of hydrogen bonds, the moves of protons away from an intermediate's centre or within the reactants' and products' complexes, and a metal's uptake of water are all taken to be fast.", "barriers_and_rates": "The barrier is the largest rise in free energy along the path, from the separate reactants, their complex, or any intermediate that is reached before that rise's top. B3LYP-D4, with estimated thermal terms, judges which minima off the path are so reached. But where such a minimum seemed deep enough to raise the barrier, and its way in lay within about 30 kJ/mol of that top, ωB97M-V at 25 °C settles it for all methods. Every method's barrier is along the path that is lowest by ωB97M-V, which needn't be its own lowest. Rates are Eyring's, with no tunnelling or recrossing. The continuum is that of pure water at 25 °C at every temperature, which is a rough stand-in for a hot or concentrated bath, and its own entropy is counted in the energy. Bringing molecules together costs a gas's entropy here, so a barrier from the separate reactants probably grows too fast with temperature, by roughly 15 kJ/mol in 100 K, and these rates give no reliable activation energy."}, "known_errors": "These calculations missed their check against measurements, in every method. On 31 measured rates of molecules in water, ωB97M-V's barriers are 13 kJ/mol (17%) off on average, which is over a hundredfold in rate. It orders 49 of 53 clearly different pairs of molecules' rates rightly, but its differences are about as far off as the measured ones are large. Against 19 etch rates of Si, Ge and their compounds, each taken as one site's barrier, it's 27 kJ/mol (30%) off, and orders only 16 of 21 clear pairs rightly, so it doesn't predict selectivities. Its 22 activation energies are 30 kJ/mol (51%) too low on average. No molecule tested an oxidation, fluoride's attack on Si, or any bond of Si or Ge but Si–O, and nothing tested HfO₂, ZrO₂, a low-k film or any III–V compound but AlN. For metals, ωB97M-V's barriers are 15 kJ/mol (29%) too low on average for eight exchanges on dissolved Al and Ga. Against nine etch rates of metals' oxides they are 44 (54%) too low, and order only 8 of 14 clear pairs rightly. In our own tests, three new searches in place of the one, with an earlier and less thorough way of following them up, moved 102 barriers by 4 kJ/mol (6%) on average, 13 of them by over 10, and by at most 26. Converging and vibrating the structures again in a triple-zeta basis on every atom moved 21 smaller cases' barriers by 1.2 kJ/mol (1.4%) on average, and by at most 4. The forces leave out the grid's response. Adding it, on a finer grid, moved 34 structures' free energies by 0.3 kJ/mol on average (0.4% of a typical barrier), and by at most 3.", "separate_reactants": {"about": "The zero of every level is the cluster alone at 1 mol/L, and the etchant together with its waters at 1 mol/L, each in the continuum. That leaves out the coming together of HF and HF from a dilute bath, whose free energy is +4 kJ/mol by ωB97M-V at 1 mol/L, from three waters round each. Its metal has taken up no more water there, so the other levels include any that it then binds.", "cluster": {"centre": "W6", "centre's_charge": 2.16, "centre's_neighbours": [{"atoms": "W6–O5", "group": "O(W), which leaves", "length_ang": 1.892, "bond_order": 0.8, "charge": -0.81, "hydrogen_bonds_accepted": 0}, {"atoms": "W6–O7", "group": "OH", "length_ang": 1.877, "bond_order": 0.91, "charge": -0.78, "hydrogen_bonds_accepted": 0, "angle_from_the_leaving_atom": 113}, {"atoms": "W6–O8", "group": "O", "length_ang": 1.726, "bond_order": 1.68, "charge": -0.71, "hydrogen_bonds_accepted": 0, "angle_from_the_leaving_atom": 110}, {"atoms": "W6–O9", "group": "O", "length_ang": 1.725, "bond_order": 1.69, "charge": -0.71, "hydrogen_bonds_accepted": 0, "angle_from_the_leaving_atom": 109}], "highest_filled_eV": -11.31, "lowest_empty_eV": 0.129, "imaginary_modes_counted_as_real_per_cm": ["20i"]}, "etchant_with_its_waters": {"molecules": "2 HF + 3 H₂O", "highest_filled_eV": -11.835}}, "mechanism": "binding first: the metal takes a new group, beside its waters or in place of one, and the bond breaks afterwards", "lowest_path_found": [{"point": "the reactants' complex", "molecules": "W₂H₈O₁₀ + 2 HF", "free_energy_at_25_C_kJ_per_mol": {"ωB97M-V": -14.0, "PBE0-D3(BJ)": 2.0, "r²SCAN-D4": -13.6, "LC-ωPBE-D3(BJ)": -12.8, "ωB97M-V in C-PCM": -31.9}, "energy_without_thermal_terms_by_ωB97M-V_kJ_per_mol": -89.8, "centre": "W6", "centre's_charge": 2.09, "centre's_neighbours": [{"atoms": "W6–O5", "group": "O(W), which leaves", "length_ang": 1.923, "bond_order": 0.76, "charge": -0.81, "hydrogen_bonds_accepted": 0}, {"atoms": "W6–O7", "group": "OH", "length_ang": 1.964, "bond_order": 0.69, "charge": -0.77, "hydrogen_bonds_accepted": 1, "angle_from_the_leaving_atom": 153}, {"atoms": "W6–O8", "group": "O", "length_ang": 1.721, "bond_order": 1.75, "charge": -0.64, "hydrogen_bonds_accepted": 0, "angle_from_the_leaving_atom": 101}, {"atoms": "W6–O9", "group": "O", "length_ang": 1.762, "bond_order": 1.47, "charge": -0.7, "hydrogen_bonds_accepted": 1, "angle_from_the_leaving_atom": 97}, {"atoms": "W6–O13", "group": "OH₂", "length_ang": 2.363, "bond_order": 0.2, "charge": -0.72, "hydrogen_bonds_accepted": 0, "angle_from_the_leaving_atom": 83}, {"atoms": "W6–O14", "group": "OH₂", "length_ang": 2.259, "bond_order": 0.27, "charge": -0.71, "hydrogen_bonds_accepted": 0, "angle_from_the_leaving_atom": 79}]}, {"point": "saddle 1", "what": "Between the two ends of its descents, W6–F10 forms and H17 moves from F10 to F11.", "unstable_mode_per_cm": "114i", "that_mode_mostly_changes": ["W6–F10"], "free_energy_at_25_C_kJ_per_mol": {"ωB97M-V": -8.3, "PBE0-D3(BJ)": 12.9, "r²SCAN-D4": -12.1, "LC-ωPBE-D3(BJ)": -6.9, "ωB97M-V in C-PCM": -40.0}, "energy_without_thermal_terms_by_ωB97M-V_kJ_per_mol": -90.9, "centre": "W6", "centre's_charge": 2.09, "centre's_neighbours": [{"atoms": "W6–O5", "group": "O(W), which leaves", "length_ang": 1.924, "bond_order": 0.7, "charge": -0.8, "hydrogen_bonds_accepted": 0}, {"atoms": "W6–O7", "group": "OH", "length_ang": 1.923, "bond_order": 0.79, "charge": -0.83, "hydrogen_bonds_accepted": 0, "angle_from_the_leaving_atom": 136}, {"atoms": "W6–O8", "group": "O", "length_ang": 1.728, "bond_order": 1.67, "charge": -0.71, "hydrogen_bonds_accepted": 0, "angle_from_the_leaving_atom": 107}, {"atoms": "W6–O9", "group": "O", "length_ang": 1.73, "bond_order": 1.7, "charge": -0.7, "hydrogen_bonds_accepted": 0, "angle_from_the_leaving_atom": 99}, {"atoms": "W6–F10", "group": "FH", "length_ang": 3.046, "bond_order": 0.04, "charge": -0.57, "hydrogen_bonds_accepted": 1, "angle_from_the_leaving_atom": 69}, {"atoms": "W6–O14", "group": "OH₂", "length_ang": 2.308, "bond_order": 0.23, "charge": -0.74, "hydrogen_bonds_accepted": 0, "angle_from_the_leaving_atom": 76}], "other_changing_bonds": [{"atoms": "F10–H17", "length_ang": 1.112, "bond_order": 0.44}, {"atoms": "F11–H17", "length_ang": 1.18, "bond_order": 0.38}]}, {"point": "intermediate 1", "what": "an intermediate with the bond whole, and a new group other than water on the metal", "molecules": "W₂H₉O₁₀F + HF", "free_energy_at_25_C_kJ_per_mol": {"ωB97M-V": -62.9, "PBE0-D3(BJ)": -39.2, "r²SCAN-D4": -64.2, "LC-ωPBE-D3(BJ)": -60.0, "ωB97M-V in C-PCM": -99.8}, "energy_without_thermal_terms_by_ωB97M-V_kJ_per_mol": -147.4, "centre": "W6", "centre's_charge": 2.12, "centre's_neighbours": [{"atoms": "W6–O5", "group": "O(W), which leaves", "length_ang": 1.871, "bond_order": 0.89, "charge": -0.81, "hydrogen_bonds_accepted": 0}, {"atoms": "W6–O7", "group": "O", "length_ang": 1.73, "bond_order": 1.69, "charge": -0.69, "hydrogen_bonds_accepted": 0, "angle_from_the_leaving_atom": 101}, {"atoms": "W6–O8", "group": "O", "length_ang": 1.766, "bond_order": 1.45, "charge": -0.73, "hydrogen_bonds_accepted": 1, "angle_from_the_leaving_atom": 98}, {"atoms": "W6–O9", "group": "OH₂", "length_ang": 2.304, "bond_order": 0.24, "charge": -0.73, "hydrogen_bonds_accepted": 0, "angle_from_the_leaving_atom": 81}, {"atoms": "W6–F10", "group": "F", "length_ang": 1.931, "bond_order": 0.59, "charge": -0.56, "hydrogen_bonds_accepted": 0, "angle_from_the_leaving_atom": 152}, {"atoms": "W6–O13", "group": "OH₂", "length_ang": 2.285, "bond_order": 0.24, "charge": -0.74, "hydrogen_bonds_accepted": 0, "angle_from_the_leaving_atom": 82}]}, {"point": "saddle 2", "what": "Between the two ends of its descents, H17 moves from F11 to O5.", "unstable_mode_per_cm": "86i", "that_mode_mostly_changes": ["F11–H17", "O5–H17"], "free_energy_at_25_C_kJ_per_mol": {"ωB97M-V": -25.7, "PBE0-D3(BJ)": 5.0, "r²SCAN-D4": -24.4, "LC-ωPBE-D3(BJ)": -23.0, "ωB97M-V in C-PCM": -50.7}, "energy_without_thermal_terms_by_ωB97M-V_kJ_per_mol": -112.4, "centre": "W6", "centre's_charge": 2.11, "centre's_neighbours": [{"atoms": "W6–O5", "group": "OH(W), which leaves", "length_ang": 2.001, "bond_order": 0.59, "charge": -0.81, "hydrogen_bonds_accepted": 0}, {"atoms": "W6–O7", "group": "O", "length_ang": 1.725, "bond_order": 1.73, "charge": -0.66, "hydrogen_bonds_accepted": 0, "angle_from_the_leaving_atom": 98}, {"atoms": "W6–O8", "group": "O", "length_ang": 1.724, "bond_order": 1.74, "charge": -0.66, "hydrogen_bonds_accepted": 0, "angle_from_the_leaving_atom": 98}, {"atoms": "W6–O9", "group": "OH₂", "length_ang": 2.307, "bond_order": 0.22, "charge": -0.73, "hydrogen_bonds_accepted": 1, "angle_from_the_leaving_atom": 81}, {"atoms": "W6–F10", "group": "F", "length_ang": 1.914, "bond_order": 0.63, "charge": -0.54, "hydrogen_bonds_accepted": 0, "angle_from_the_leaving_atom": 151}, {"atoms": "W6–O14", "group": "OH₂", "length_ang": 2.319, "bond_order": 0.23, "charge": -0.74, "hydrogen_bonds_accepted": 0, "angle_from_the_leaving_atom": 79}], "other_changing_bonds": [{"atoms": "O5–H17", "length_ang": 1.102, "bond_order": 0.53}, {"atoms": "F11–H17", "length_ang": 1.275, "bond_order": 0.29}]}, {"point": "intermediate 2", "what": "an intermediate with the bond whole, and a new group other than water on the metal", "molecules": "W₂H₉O₁₀F + HF", "free_energy_at_25_C_kJ_per_mol": {"ωB97M-V": -37.8, "PBE0-D3(BJ)": -6.9, "r²SCAN-D4": -31.2, "LC-ωPBE-D3(BJ)": -34.4, "ωB97M-V in C-PCM": -60.4}, "energy_without_thermal_terms_by_ωB97M-V_kJ_per_mol": -129.3, "centre": "W6", "centre's_charge": 2.11, "centre's_neighbours": [{"atoms": "W6–O5", "group": "OH(W), which leaves", "length_ang": 2.245, "bond_order": 0.27, "charge": -0.83, "hydrogen_bonds_accepted": 0}, {"atoms": "W6–O7", "group": "O", "length_ang": 1.727, "bond_order": 1.73, "charge": -0.67, "hydrogen_bonds_accepted": 0, "angle_from_the_leaving_atom": 167}, {"atoms": "W6–O8", "group": "O", "length_ang": 1.728, "bond_order": 1.71, "charge": -0.68, "hydrogen_bonds_accepted": 0, "angle_from_the_leaving_atom": 88}, {"atoms": "W6–O9", "group": "OH", "length_ang": 2.009, "bond_order": 0.58, "charge": -0.78, "hydrogen_bonds_accepted": 2, "angle_from_the_leaving_atom": 78}, {"atoms": "W6–F10", "group": "F", "length_ang": 1.92, "bond_order": 0.62, "charge": -0.55, "hydrogen_bonds_accepted": 0, "angle_from_the_leaving_atom": 82}, {"atoms": "W6–O14", "group": "OH₂", "length_ang": 2.3, "bond_order": 0.24, "charge": -0.73, "hydrogen_bonds_accepted": 0, "angle_from_the_leaving_atom": 81}]}, {"point": "saddle 3", "what": "Between the two ends of its descents, W6–O5 breaks.", "unstable_mode_per_cm": "62i", "that_mode_mostly_changes": ["O5–W6"], "free_energy_at_25_C_kJ_per_mol": {"ωB97M-V": -7.6, "PBE0-D3(BJ)": 10.2, "r²SCAN-D4": -14.3, "LC-ωPBE-D3(BJ)": -8.3, "ωB97M-V in C-PCM": -34.7}, "energy_without_thermal_terms_by_ωB97M-V_kJ_per_mol": -87.9, "centre": "W6", "centre's_charge": 2.21, "centre's_neighbours": [{"atoms": "W6–O5", "group": "OH(W), which leaves", "length_ang": 3.256, "bond_order": 0, "charge": -0.77, "hydrogen_bonds_accepted": 1}, {"atoms": "W6–O7", "group": "O", "length_ang": 1.707, "bond_order": 1.81, "charge": -0.62, "hydrogen_bonds_accepted": 0, "angle_from_the_leaving_atom": 178}, {"atoms": "W6–O8", "group": "OH", "length_ang": 1.963, "bond_order": 0.7, "charge": -0.81, "hydrogen_bonds_accepted": 1, "angle_from_the_leaving_atom": 72}, {"atoms": "W6–O9", "group": "OH", "length_ang": 1.857, "bond_order": 1.02, "charge": -0.74, "hydrogen_bonds_accepted": 0, "angle_from_the_leaving_atom": 80}, {"atoms": "W6–F11", "group": "F", "length_ang": 1.943, "bond_order": 0.58, "charge": -0.57, "hydrogen_bonds_accepted": 0, "angle_from_the_leaving_atom": 75}, {"atoms": "W6–O14", "group": "OH", "length_ang": 1.883, "bond_order": 0.93, "charge": -0.77, "hydrogen_bonds_accepted": 0, "angle_from_the_leaving_atom": 76}]}, {"point": "the products' complex", "molecules": "WH₆O₆ + WH₄O₄F₂", "free_energy_at_25_C_kJ_per_mol": {"ωB97M-V": -51.2, "PBE0-D3(BJ)": -21.3, "r²SCAN-D4": -53.0, "LC-ωPBE-D3(BJ)": -49.5, "ωB97M-V in C-PCM": -90.3}, "energy_without_thermal_terms_by_ωB97M-V_kJ_per_mol": -129.4, "centre": "W6", "centre's_charge": 2.23, "centre's_neighbours": [{"atoms": "W6–O5", "group": "OH₂(W), which leaves", "length_ang": 6.605, "bond_order": 0, "charge": -0.73, "hydrogen_bonds_accepted": 0}, {"atoms": "W6–O7", "group": "O", "length_ang": 1.708, "bond_order": 1.83, "charge": -0.6, "hydrogen_bonds_accepted": 0}, {"atoms": "W6–O8", "group": "OH", "length_ang": 1.931, "bond_order": 0.77, "charge": -0.79, "hydrogen_bonds_accepted": 1}, {"atoms": "W6–O9", "group": "OH", "length_ang": 1.855, "bond_order": 1.05, "charge": -0.71, "hydrogen_bonds_accepted": 0}, {"atoms": "W6–F10", "group": "F", "length_ang": 1.931, "bond_order": 0.6, "charge": -0.56, "hydrogen_bonds_accepted": 0}, {"atoms": "W6–F11", "group": "F", "length_ang": 1.926, "bond_order": 0.61, "charge": -0.55, "hydrogen_bonds_accepted": 0}, {"atoms": "W6–O14", "group": "OH₂", "length_ang": 2.352, "bond_order": 0.21, "charge": -0.74, "hydrogen_bonds_accepted": 0}]}], "barrier": {"at_25_C_kJ_per_mol": {"ωB97M-V": 55.3, "PBE0-D3(BJ)": 49.4, "r²SCAN-D4": 49.9, "LC-ωPBE-D3(BJ)": 51.7, "ωB97M-V in C-PCM": 65.2}, "range_over_the_methods_kJ_per_mol": 15.8, "that_range_as_percent_of_ωB97M-V's_barrier": 29, "by_ωB97M-V_it_runs": "from intermediate 1 to saddle 3", "its_parts_by_ωB97M-V_kJ_per_mol": {"energy_in_a_vacuum": 26.1, "the_continuum": 33.4, "zero_point_energy": -6.9, "thermal_enthalpy": -3.3, "minus_T_times_entropy": 6.0}, "the_same_rise_by_the_structures'_B3LYP-D4_kJ_per_mol": 54.9}, "rates": [{"celsius": 25, "barrier_by_ωB97M-V_kJ_per_mol": 55.3, "log10_of_the_rate_per_second_with_1_mol_per_L_of_etchant_with_its_parts_together": {"ωB97M-V": 3.1, "PBE0-D3(BJ)": 4.1, "r²SCAN-D4": 4.0, "LC-ωPBE-D3(BJ)": 3.7, "ωB97M-V in C-PCM": 1.4}}, {"celsius": 80, "barrier_by_ωB97M-V_kJ_per_mol": 56.6, "log10_of_the_rate_per_second_with_1_mol_per_L_of_etchant_with_its_parts_together": {"ωB97M-V": 4.5, "PBE0-D3(BJ)": 5.4, "r²SCAN-D4": 5.3, "LC-ωPBE-D3(BJ)": 5.0, "ωB97M-V in C-PCM": 3.0}}], "another_path": {"mechanism": "binding first: the metal takes a new group, beside its waters or in place of one, and the bond breaks afterwards", "points": ["the reactants' complex", "saddle 1", "intermediate 1", {"point": "held point 1", "what": "No lower saddle was found for this part, in which W6–O5 breaks. In its place this is the structure relaxed with O5–W6 held apart, from which DFT falls to the bonded side when it's let go.", "force_left_on_that_bond_eV_per_ang": 0.05, "free_energy_at_25_C_kJ_per_mol": {"ωB97M-V": -5.6, "PBE0-D3(BJ)": 11.0, "r²SCAN-D4": -11.0, "LC-ωPBE-D3(BJ)": -7.1, "ωB97M-V in C-PCM": -38.4}, "energy_without_thermal_terms_by_ωB97M-V_kJ_per_mol": -79.1, "centre": "W6", "centre's_charge": 2.22, "centre's_neighbours": [{"atoms": "W6–O5", "group": "O(W), which leaves", "length_ang": 3.658, "bond_order": 0, "charge": -0.7, "hydrogen_bonds_accepted": 1}, {"atoms": "W6–O7", "group": "O", "length_ang": 1.71, "bond_order": 1.79, "charge": -0.63, "hydrogen_bonds_accepted": 0, "angle_from_the_leaving_atom": 176}, {"atoms": "W6–O8", "group": "OH", "length_ang": 1.962, "bond_order": 0.7, "charge": -0.81, "hydrogen_bonds_accepted": 1, "angle_from_the_leaving_atom": 72}, {"atoms": "W6–O9", "group": "OH", "length_ang": 1.881, "bond_order": 0.93, "charge": -0.77, "hydrogen_bonds_accepted": 0, "angle_from_the_leaving_atom": 75}, {"atoms": "W6–F11", "group": "F", "length_ang": 1.947, "bond_order": 0.57, "charge": -0.58, "hydrogen_bonds_accepted": 0, "angle_from_the_leaving_atom": 83}, {"atoms": "W6–O14", "group": "OH", "length_ang": 1.848, "bond_order": 1.05, "charge": -0.74, "hydrogen_bonds_accepted": 0, "angle_from_the_leaving_atom": 73}]}, "the products' complex"], "barrier_at_25_C_kJ_per_mol": {"ωB97M-V": 57.3, "PBE0-D3(BJ)": 50.1, "r²SCAN-D4": 53.2, "LC-ωPBE-D3(BJ)": 52.9, "ωB97M-V in C-PCM": 61.5}}, "net_reaction": {"about": "That bond's reaction with the neutral reagent, between separate molecules in the continuum with no explicit water, each at 1 mol/L but for water, which is pure. Against eight measured equilibria, ωB97M-V's net reactions are 28 kJ/mol (109%) too favourable for the four in which HF replaces a borate's OH, and 6 (47%) off on average for the rest. Against the NBS tables (Wagman et al., J. Phys. Chem. Ref. Data 11, Suppl. 2, 1982), ωB97M-V in SMD hydrates a lone HF 14 kJ/mol (43%) too weakly, and a water 4 kJ/mol (16%) too strongly, which by itself makes the side with HF too high.", "smiles": "F + [O]=[W](=[O])([OH])[O][W](=[O])(=[O])[OH] >> [O]=[W](=[O])([OH])[F] + [O]=[W](=[O])([OH])[OH]", "free_energy_at_25_C_kJ_per_mol": {"ωB97M-V": -12.1, "PBE0-D3(BJ)": -7.8, "r²SCAN-D4": -14.9, "LC-ωPBE-D3(BJ)": -10.4, "CCSD(T)": 1.3, "ωB97M-V in C-PCM": -11.5}, "energy_without_thermal_terms_by_ωB97M-V_kJ_per_mol": -3.3}, "starts_in_the_search": 9946, "series": ["MO₂(OH)–OMO₂OH, in which what changes is the element M", "WO₂(OH)–OWO₂OH with each etchant"], "structures_ang": {"the separate cluster": ["O -0.228 2.588 -0.839", "W -0.956 1.049 -1.123", "O -0.570 0.574 -2.736", "O -2.811 1.260 -0.918", "O -0.239 -0.227 0.076", "W 1.154 -0.671 1.278", "O 2.332 -1.953 0.576", "O 2.083 0.738 1.639", "O 0.449 -1.233 2.748", "H -3.438 0.774 -1.482", "H 2.223 -2.899 0.780"], "the reactants' complex": ["O -0.292 2.843 -1.573", "W 0.935 1.374 -1.649", "O 1.904 1.423 -3.084", "O 2.015 1.874 -0.374", "O 0.645 -0.401 -1.048", "W 0.089 -1.449 0.465", "O -0.201 -1.733 2.387", "O 1.018 -2.879 0.229", "O -1.514 -1.869 -0.134", "F -2.866 -0.501 -1.633", "F 1.387 -2.911 3.874", "O -0.808 0.660 -2.989", "O -0.944 0.573 1.122", "O 1.816 -0.285 1.340", "H 0.758 -2.439 3.282", "H -0.733 -1.069 2.857", "H -1.529 0.946 0.441", "H -2.358 -1.079 -0.994", "H -1.164 1.331 -3.595", "H -1.585 0.275 -2.520", "H 1.795 -0.125 2.298", "H -0.340 1.293 1.370", "H -0.057 3.574 -0.977", "H 2.027 0.575 0.904"], "saddle 1": ["O 2.841 1.589 0.334", "W 1.717 0.466 0.964", "O 2.861 -1.034 0.975", "O 1.876 0.944 2.799", "O 0.745 0.022 -0.580", "W -0.038 0.254 -2.323", "O -1.804 0.117 -3.073", "O 1.060 -0.428 -3.469", "O 0.167 1.965 -2.480", "F -2.028 1.005 -0.142", "F -2.091 -1.182 0.532", "O 0.201 -1.043 1.818", "O 0.051 1.840 1.108", "O -0.749 -1.837 -1.652", "H 1.191 0.818 3.476", "H 2.504 -1.887 1.279", "H -2.111 -0.052 0.193", "H -2.188 0.942 -3.414", "H 0.055 -1.110 2.775", "H -0.685 -1.135 1.378", "H -1.287 -1.762 -0.823", "H -0.800 1.584 0.643", "H -0.172 2.209 1.979", "H -1.317 -2.287 -2.300"], "intermediate 1": ["O 1.978 -1.492 0.524", "W 1.825 0.246 0.394", "O 3.120 0.720 -0.647", "O 2.622 0.850 2.042", "O 0.365 0.196 -0.882", "W -1.010 -0.562 -1.900", "O -0.227 -0.780 -3.427", "O -1.977 0.899 -2.119", "O -0.032 -2.493 -1.109", "F -2.405 -1.865 -2.190", "F -1.595 2.749 -0.545", "O -0.044 -0.086 1.916", "O -1.944 -0.848 0.166", "O 0.875 2.298 0.552", "H 2.151 0.736 2.882", "H 0.740 -2.316 -0.517", "H -0.328 0.712 2.395", "H 0.287 -3.094 -1.802", "H 0.137 -0.754 2.600", "H -0.024 2.450 0.178", "H -2.315 -1.721 0.367", "H -1.323 -0.622 0.905", "H 0.920 2.760 1.405", "H -1.795 2.015 -1.189"], "saddle 2": ["O 0.453 -2.440 2.098", "W -0.570 -1.466 1.107", "O -0.678 -2.334 -0.396", "O -2.241 -1.880 1.931", "O 0.866 -0.152 0.413", "W 1.985 -0.048 -1.242", "O 3.386 0.657 -0.525", "O 2.376 -1.721 -1.382", "O -0.080 -0.407 -2.207", "F 2.259 0.514 -3.052", "F 0.742 1.985 1.441", "O -1.891 0.148 0.034", "O -0.647 0.205 2.644", "O 1.040 2.070 -1.218", "H -3.058 -1.629 1.469", "H -0.444 -1.257 -1.867", "H 0.855 0.830 0.913", "H 0.856 2.354 -0.290", "H -1.512 0.386 -0.833", "H -2.023 0.986 0.508", "H -1.544 0.416 2.954", "H -0.215 1.063 2.376", "H -0.114 -0.442 -3.177", "H 0.200 2.162 -1.699"], "intermediate 2": ["O -0.098 -2.545 0.631", "W -1.330 -1.356 0.304", "O -2.415 -2.119 -0.801", "O -2.368 -1.443 1.912", "O -0.222 -0.384 -1.101", "W 1.898 0.213 -1.536", "O 3.587 0.569 -1.503", "O 1.307 1.142 -2.868", "O 1.408 1.458 -0.037", "F 1.931 -1.505 -2.393", "F -0.678 2.721 -0.280", "O -2.413 0.643 0.037", "O -0.127 0.048 1.694", "O 2.272 -1.247 0.201", "H -3.329 -1.315 1.864", "H 2.146 1.960 0.347", "H -0.763 0.001 -1.810", "H 1.511 -1.833 0.435", "H -1.837 1.438 -0.057", "H -3.071 0.857 0.719", "H -0.679 0.665 2.199", "H 0.532 0.601 1.206", "H 0.201 2.248 -0.193", "H 2.536 -0.815 1.030"], "saddle 3": ["O 0.982 -1.449 1.451", "W -0.732 -1.127 1.292", "O -1.213 -0.648 2.881", "O -1.484 -2.889 1.306", "O -0.566 0.690 0.495", "W 2.209 1.218 -1.123", "O 3.631 1.528 -2.017", "O 1.080 0.039 -2.213", "O 2.675 -0.309 -0.176", "F 0.004 2.693 1.701", "F 0.959 2.506 -1.869", "O -2.869 -0.710 0.471", "O -0.529 -1.666 -0.930", "O 2.317 2.404 0.335", "H -1.329 -3.461 0.536", "H 2.056 -0.792 0.454", "H -0.924 0.874 -0.388", "H -0.289 1.848 1.217", "H -3.557 -1.299 0.824", "H -3.198 0.197 0.589", "H 0.080 -1.061 -1.442", "H -1.357 -1.713 -1.435", "H 0.515 0.496 -2.857", "H 1.539 2.628 0.899"], "the products' complex": ["O 1.898 0.094 1.421", "W 0.123 -0.344 2.030", "O 0.618 -1.258 3.416", "O -0.354 -1.569 0.853", "O 0.487 1.598 3.294", "W 0.387 -0.873 -2.830", "O 1.717 -0.959 -3.898", "O 0.672 0.844 -1.993", "O 1.082 -1.758 -1.355", "F -0.864 0.063 -3.966", "F -0.552 -2.425 -3.477", "O -1.663 0.195 2.518", "O -0.289 1.335 0.487", "O -1.564 -0.823 -1.515", "H -2.281 -1.407 -1.809", "H 0.616 -1.818 -0.470", "H 0.200 2.419 2.859", "H 1.425 1.737 3.512", "H -1.377 -1.065 -0.578", "H -1.791 0.828 3.242", "H -1.237 1.520 0.396", "H 0.053 1.171 -0.432", "H 2.056 0.841 0.823", "H 0.637 1.655 -2.527"], "held point 1": ["O 0.787 -1.057 1.291", "W -1.106 -0.485 1.296", "O -1.271 -0.183 2.982", "O -1.279 -2.769 1.692", "O -0.884 1.113 0.594", "W 1.947 1.279 -1.718", "O 3.334 1.272 -2.718", "O 0.606 0.057 -2.467", "O 2.213 2.693 -0.506", "F 0.009 3.332 0.899", "F 0.791 2.528 -2.664", "O -2.956 -0.814 0.893", "O -0.782 -1.428 -0.764", "O 2.319 -0.085 -0.527", "H -2.103 -3.049 2.124", "H 1.464 3.039 0.038", "H -0.554 -3.162 2.206", "H -0.400 2.415 0.788", "H 1.217 -1.054 2.161", "H -3.272 -0.908 -0.019", "H -0.272 -0.880 -1.427", "H -1.524 -1.834 -1.237", "H 1.715 -0.478 0.195", "H 0.001 0.461 -3.110"]}, "run_times": ["search by a learned potential (OrbMol-v2) plus a model of solvation (24 atoms): 595 s on 32 vCPUs (Intel Xeon).", "convergence of saddles, with the descents to their ends, by B3LYP-D4 in C-PCM water, in PySCF, 9 runs (24 atoms): 299 to 1,179 s each on 16 vCPUs (AMD EPYC, Intel Xeon).", "relaxation of the lowest candidates by B3LYP-D4 in C-PCM water, in PySCF, 11 runs (24 atoms): 55 to 932 s each on 16 vCPUs (AMD EPYC, Intel Xeon).", "search by a learned potential (OrbMol-v2) plus a model of solvation, 6 runs (11 to 24 atoms): 97 to 1,374 s each on 16 vCPUs (AMD EPYC).", "vibrations by B3LYP-D4 in C-PCM water, in PySCF, 8 runs (24 atoms): 657 to 985 s each on 32 vCPUs (AMD EPYC, Intel Xeon).", "def2-TZVPD single points in PySCF, in four functionals in SMD water, and in ωB97M-V also in C-PCM and a vacuum, 16 runs (24 atoms): 763 to 1,269 s each on 8 vCPUs (AMD EPYC, Intel Xeon).", "relaxation of the lowest candidates by B3LYP-D4 in C-PCM water, in PySCF (11 atoms): 675 s on 8 vCPUs (Intel Xeon).", "vibrations by B3LYP-D4 in C-PCM water, in PySCF (11 atoms): 156 s on 16 vCPUs (AMD EPYC).", "relaxation of the lowest candidates by B3LYP-D4 in C-PCM water, in PySCF, 5 runs (2 to 13 atoms): 12 to 132 s each on 4 vCPUs (AMD EPYC).", "vibrations by B3LYP-D4 in C-PCM water, in PySCF, 5 runs (2 to 13 atoms): 7 to 180 s each on 4 vCPUs (AMD EPYC).", "def2-TZVPD single points in PySCF, in four functionals in SMD water, and in ωB97M-V also in C-PCM and a vacuum, 6 runs (2 to 13 atoms): 11 to 511 s each on 4 vCPUs (AMD EPYC).", "search by a learned potential (OrbMol-v2) plus a model of solvation, 3 runs (2 to 7 atoms): 11 to 144 s each on 4 vCPUs (AMD EPYC)."]}